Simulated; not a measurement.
{"formula": "KRaCl3", "space_group": "R-3", "property": "refractive index and optical absorption", "method": {"name": "r²SCAN+rVV10 by independent particles, moved to HSE06's gap, without excitons, local fields, phonons or spin–orbit coupling", "program": "dft", "known_error": "In our tests on 54 crystals with direct gaps over 1.2 eV, it missed the refractive index measured below the gap by 3% on average, while Abbe numbers were about a quarter too high, and absorption near the edge was often only half the measured."}, "notes": ["The onsets rest on HSE06's gap, which is too narrow in such halides, and leave out excitons, which lower a real edge and so take back part of that error. In our tests on five, that gap lay from 1.5 eV under the measured edge of absorption to 0.3 above it.", "The remaining notes are on the crystal's structure and ground state.", "Nearly all the compounds of Ra from which the hull is built are copies of like elements' compounds, so a missing competing phase is likelier than usual.", "The gap of a halide in r²SCAN+rVV10 is typically 25 to 35% too narrow, by our tests."], "structure": {"cell": {"a": 8.065, "c": 19.76}, "sites": [["K", "6c", 0, 0, 0.1404], ["Ra", "6c", 0, 0, 0.3593], ["Cl", "18f", 0.0014, 0.2873, 0.7502]], "relaxed_in": "r²SCAN+rVV10", "starting_structure": "a guess, made by putting other elements into another crystal's structure, with its cell estimated from like compounds, by learned potentials and a fit to DFT's volumes"}, "values": {"refractive_index_at_long_wavelengths": 1.58, "electronic_permittivity": 2.51, "refractive_index_at_589_nm": 1.6, "refractive_index_at_589_nm_by_polarisation": {"across c": 1.61, "along c": 1.59}, "birefringence_at_long_wavelengths": 0.012, "birefringence_at_589_nm": 0.013, "abbe_number": 47, "onset_of_direct_absorption_at_1_per_μm_eV": 6.26, "onset_above_band_gap_eV": 0.06, "onset_of_direct_absorption_at_10_per_μm_eV": 6.9, "direct_absorption_at_589_nm_per_μm": 0, "efficiency_of_an_ideal_solar_cell_0.5_μm_thick_by_direct_absorption_percent": 0.0}, "ground_state": {"method": "r²SCAN+rVV10", "program": "dft", "energy_above_hull_meV_per_atom": 111, "magnetic_order": "none"}, "notes_on_the_results": {"notes": ["Every transition is moved up by 0.81 eV, which makes the least direct gap 6.21 eV, as in HSE06. That is also its band gap, to within 0.02 eV.", "The transition across r²SCAN+rVV10's least direct gap, at Γ, is allowed: its Kane energy 2|p|²/m is 1.69 eV, as a mean over polarisations (0.00 across c and 5.1 along c). Another strong transition lies only 0.05 eV higher, and isn't counted.", "The polarisations' onsets lie close together: their spread, from where one reaches 1 per μm to where all do, is 0.05 eV.", "Up to 13 eV, the mean ε₂, smoothed by 0.1 eV, has peaks of 2.9 at 8.2 eV and 3.2 at 10.5 eV.", "Spin–orbit coupling, which is left out, narrows the band gap by 0.06 eV, but hardly changes the least direct one."]}, "run_times": {"this_property": ["HSE06 single point with band energies (10 atoms, 16 k-points, bands at 3 k-points): 20 s on 16 vCPUs (Intel Xeon).", "r²SCAN+rVV10 single point with independent-particle optics, 2 runs (10 atoms, 4×4×4 k-mesh): 19 s (1 k-point for the optics, 44 empty bands) and 6.6 min (73 empty bands, k·p interpolation between the k-points) on 4 vCPUs (AMD EPYC).", "Together these used 33 vCPU-minutes."]}}